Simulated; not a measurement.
{"formula": "CeSmO2Cl2", "space_group": "P4mm", "property": "magnetic ground state among collinear orders", "method": {"name": "r²SCAN+U (U = 1 eV on Ce)", "program": "our DFT code", "known_error": "On oxides and halides of Ce and uranium we have tested it on only two measured magnets, which are too few to give its error."}, "notes": ["The moments are spins alone, and a site's is that within a sphere whose radius is about 0.4 of its atom's shortest bond.", "Sm is calculated as trivalent, with its 4f electrons held in the core, so their moment and levels are left out. Its PAW file is pslibrary's, regenerated with an added f projector that was set by agreement with VASP.", "Sm's empty 4f level may really lie below the conduction band, and narrow the gap.", "In our tests on UO₂, CeO₂ and CeF₃, the gap in r²SCAN+U was about 1 to 3 eV too narrow (against the measured gaps in Chen and Kaltsoyannis, J. Phys. Chem. C 126, 11426, 2022; Lukens et al., Chemical Science, 2023; and Itoh et al., Journal of Luminescence, 2009)."], "caution": "Some of these results are doubtful; see the notes after them.", "values": {"magnetic_order_without_the_4f_moments_of_Sm": "ferromagnetic", "kind_of_order_is_decided_in_this_method": false, "net_moment_without_the_4f_moments_of_Sm_μB_per_formula_unit": 1.0, "magnetisation_without_the_4f_moments_of_Sm_T": 0.11, "site_moments_without_the_4f_moments_of_Sm_μB": {"Ce": 0.94}}, "structure": {"cell": {"a": 4.032, "c": 6.818}, "sites": [["Ce", "1a", 0, 0, 0], ["Sm", "1b", 0.5, 0.5, 0.3456], ["O", "2c", 0.5, 0, 0.1771], ["Cl", "1a", 0, 0, 0.539], ["Cl", "1b", 0.5, 0.5, 0.7985]], "relaxed_in": "r²SCAN+U (U = 1 eV on Ce)", "starting_structure": "a calculated one from the Open Quantum Materials Database"}, "ground_state": {"method": "r²SCAN+U", "program": "our DFT code", "energy_above_hull_meV_per_atom": 4}, "notes_on_the_results": {"notes": ["The magnetic order is undecided, since the lowest states are too close to rank with confidence. One of them has opposed spins and no net moment, and the values are for another.", "No state is clearly lower than this one, of those found from seven collinear starts. With the full k-points, and relaxed only where that promised a gain, the best other state, in which the share of Ce–Ce pairs that are opposed is all at 4.03 Å and all at 6.82 Å, lies 0.1 meV per Ce lower. That is so slight that parallel spins are shown by convention. The gap depends on the order: in r²SCAN+U and on the same k-points, another state, with opposed spins and no net moment, has a gap that is 0.23 eV wider.", "The electrons with a U may settle in several states, and this is the lowest that a search found in this cell. The orbitals with a U have less symmetry than the starting structure, and the atoms were free to follow. The moment on Ce is the spin alone, without the orbital moment, which opposes the spin and is usually larger. A run that starts from free atoms' orbitals, with high parallel spins, ends instead in a metal. That lies 89 meV per atom above the lowest state that a search of the orbitals finds, with both on a starting guess that a learned potential had relaxed and DFT hadn't."]}}